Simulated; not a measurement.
{"formula": "Ag2GeS3", "space_group": "Cmc2_1", "property": "self-trapping of a carrier as a small polaron", "of": {"carrier": "electron"}, "method": {"name": "r²SCAN supercell at one k-point, searched from several distortions in PBEsol, with the carrier's self-interaction avoided by taking its energy from an orbital of the distorted, neutral cell and its forces from a run with a twentieth of it, and corrected for the cell's size", "program": "VASP 6.6.1, with our DFT code for the permittivities, and pydefect 0.10.1 for the correction", "known_error": "In 34 cases in oxides and halides, of which only three were free holes, it agreed with measurement on whether a carrier traps itself."}, "notes": ["A starting distortion around a single atom was calculated for Ge and Ag, and for no other element.", "The remaining notes are on the crystal's structure and ground state.", "r²SCAN puts Cu's and Ag's filled d levels too high, so such a compound's gap is typically 0.6 to 1.1 eV too narrow, and can close."], "caution": "The crystal's structure or ground state is in some doubt; see the notes after the results.", "values": {"trapping_energy_eV": 0.0}, "structure": {"cell": {"a": 11.814, "b": 7.04, "c": 6.451}, "sites": [["Ag", "8b", 0.1549, 0.1475, 0], ["Ge", "4a", 0, 0.3407, 0.4713], ["S", "4a", 0, 0.3592, 0.8348], ["S", "8b", 0.1565, 0.1956, 0.3889]], "relaxed_in": "r²SCAN", "starting_structure": "a calculated one from the Materials Project"}, "ground_state": {"method": "r²SCAN", "program": "our DFT code", "energy_above_hull_meV_per_atom": 5, "magnetic_order": "none"}, "notes_on_the_results": {"notes": ["The supercell has 48 atoms, and its images lie 9.5 Å apart. In that cell, at one mean-value k-point, away from Γ, VASP relaxed three starting distortions with PBEsol, in which none bound the electron, and then the likeliest that hadn't stayed localised with r²SCAN. In r²SCAN, at that k-point, the undistorted cell's lowest empty orbital is 54% on S, 32% on Ge and 14% on Ag, counting only what lies within spheres about the atoms, which would miss much of it if it is s-like.", "No self-trapped electron was found. Held on and around one Ge (one with 4 S neighbours), it costs 0.4 eV more than a free one in PBEsol. From the likeliest other starting structure it spread too far to count as localised in both functionals, even when the forces that it exerts on the atoms were artificially increased. So the trapping energy is given as 0. A large polaron, wider than the cell, isn't ruled out.", "The remaining notes are on the crystal's structure and ground state.", "The crystal lies 5 meV per atom above another structure of this formula, one from our own calculations in space group Cc."]}, "run_times": {"this_property": ["Our DFT code, r²SCAN single point (12 atoms, 36 k-points): 9 s on 4 vCPUs (AMD EPYC).", "Our DFT code, r²SCAN DFPT Γ-point phonons, permittivity and Born charges with their ground state (12 atoms, 96 k-points, further k-points of its own for the field's response): 1.7 min on 16 vCPUs (AMD EPYC).", "pydefect, finite-size charge corrections, 2 runs: 2 s each on 4 vCPUs (Intel Xeon)."]}}